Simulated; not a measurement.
{"formula": "LaAuIn", "space_group": "Pnma", "property": "electric field gradients and quadrupole couplings", "method": {"name": "r²SCAN", "program": "dft", "known_error": "These runs use's own PAW data, which differ from the ground state's."}, "notes": ["The gradients are for atoms at rest. Vzz is the tensor's principal value of largest size. A coupling is the size of eQVzz/h, for the isotope's tabulated quadrupole moment Q (Stone, IAEA, INDC(NDS)-0833, 2021).", "Spin–orbit coupling is left out, which can move the gradients at and beside Au and In. In our tests it moved some heavy elements' by next to nothing, and Bi's in Bi₂Se₃ by over half."], "caution": "Some of these results are doubtful; see the notes after them.", "structure": {"cell": {"a": 7.705, "b": 4.815, "c": 8.293}, "sites": [["La", "4c", 0.0116, 0.25, 0.2075], ["Au", "4c", 0.2873, 0.25, 0.9114], ["In", "4c", 0.1842, 0.25, 0.5826]], "relaxed_in": "r²SCAN", "starting_structure": "a calculated one from the Alexandria database"}, "values": {"sites": {"La": {"Vzz_1e21_V_per_m2": 2.81, "asymmetry": 0.57, "isotope": "139La", "quadrupole_coupling_size_MHz": 14.0, "highest_NQR_line_MHz": 2.9}, "Au": {"Vzz_1e21_V_per_m2": 14.7, "asymmetry": 0.34, "Vzz_axis": "at 87° to its shortest bond (to In)", "isotope": "197Au", "quadrupole_coupling_size_MHz": 195, "highest_NQR_line_MHz": 99.2}, "In": {"Vzz_1e21_V_per_m2": 9.28, "asymmetry": 0.11, "isotope": "115In", "quadrupole_coupling_size_MHz": 173, "highest_NQR_line_MHz": 28.8}}}, "ground_state": {"method": "r²SCAN", "program": "dft", "energy_above_hull_meV_per_atom": 33, "magnetic_order": "none"}, "notes_on_the_results": {"notes": ["By Löwdin's projections in the DFT code, Au's d orbitals hold 9.57 electrons, and dxy + dx²−y² − (dxz + dyz)/2 − dz² is −0.01, with z along the axis of Vzz. These counts move charge from anions to cations, so they compare only between sites with like neighbours, and to about 0.03 electron. A positive imbalance makes Vzz more positive, but uneven p orbitals, which aren't counted, often outweigh it.", "The gradient at Au is less sure than the known error says. Those of linear gold(I) were 11 to 38% too small, and those of square-planar gold(III) up to 1.9 mm/s off, most of all where the measured one is near zero.", "At La and In, a coarser mesh of k-points may change the gradient by up to a quarter, or by 0.04 × 10²¹ V/m² where it is small.", "The remaining notes are on the crystal's structure and ground state.", "The crystal lies 33 meV per atom above another structure of this formula, a measured one (COD 1510189) in space group P-62m."]}, "run_times": {"this_property": ["r²SCAN single point with electric field gradients (12 atoms, 600 k-points): 3.7 min on 4 vCPUs (Intel Xeon).", "r²SCAN single point with electric field gradients on a coarser k-mesh as a check (12 atoms, 300 k-points): 42 s on 4 vCPUs (Intel Xeon).", "r²SCAN single point (12 atoms, 300 k-points): 22 s on 16 vCPUs (Intel Xeon).", "Together these used 23 vCPU-minutes."]}}